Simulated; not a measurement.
{"material": "amorphous SiO₂/largely crystalline HfO₂ with an oxide layer of 75% B and 25% P", "family": "dipole layers between amorphous silica and largely crystalline hafnia", "design": {"dopant": "P", "codopant": "B", "share": 75}, "added_cations_1e14_per_cm2": {"B": 5.44, "P": 1.81}, "method": "Learned potentials made this structure. NEP89 quenched the two films, and PET-MAD relaxed them, and then, with every mass set to 25 u, melted the middle of the stack at 5000 K, held it at 3200 K for 4.5 ps, cooled it to 1400 K in 9 ps and then to 100 K, and relaxed it. r²SCAN at 500 eV (PAW, Γ point, dipole correction) then relaxed it for up to 12 steps, towards 0.12 eV/Å. Atoms tagged 0 stayed where the potentials put them, and those tagged 2 moved as one body. The undoped stacks' and crystalline oxides' values were calculated beforehand in the DFT code, with the same PAW files. A threshold shift is the vacuum step of a blank, which is the same stack with a layer of HfO₂, less this stack's. In trials with P alone, no chain of bonds joined the silica to the hafnia in 3 of 16 cells. The shift of such a cell is that of two separate faces with the oxide between them, and not of a bonded gate stack.", "check_against_measurements": "This method missed its check: for six elements, differences between mean shifts were 0.32 V off, where 0.25 was allowed and predicting no change gives 0.44. That supports a large change's direction, and not its size. The other quantities are unchecked. No measured shift was compared for B. No measured shift was compared for P.", "limits": "There is no silicon channel, gate metal or fixed charge, and the layer was put at the interface by hand. The potentials have no explicit long-range electrostatics. PET-MAD's energies favour large dipoles more than r²SCAN's do, so it probably exaggerates differences between layers. The slab's free faces can set its gap. The melt's height is fixed by an assumed volume for each oxide, which the added thickness mostly repeats.", "note": "This is one small glass. Its step scatters from glass to glass by 0.6 to 1.2 V, depending on the layer, so only the mean of many is a prediction. A state's shares are as the DFT code divides it among the atoms, and another division would give other shares.", "zero_of_the_shifts": "The blank only adds HfO₂ to HfO₂, which should shift nothing, yet its vacuum step lies 0.26 ± 0.05 V from that of the stack with no layer, for an unknown cause. So the zero of these shifts is unsure by about that much, and those from the blank were mostly more negative than the measured ones.", "threshold_shift_of_all_cells_V": {"mean": -0.31, "standard_error": 0.099, "cells": 124, "mean_from_the_stack_with_no_layer": -0.061}, "r2SCAN": {"vacuum_step_hafnia_less_silica_eV": -1.631, "slab_gap_eV": 4.044, "highest_filled_state_shares": {"O": 0.93, "Si": 0.0, "Hf": 0.01, "B": 0.0, "P": 0.05}, "lowest_empty_state_shares": {"O": 0.38, "Si": 0.0, "Hf": 0.61, "B": 0.0, "P": 0.0}, "threshold_shift_V": -0.265, "largest_force_left_eV_per_angstrom": 0.083, "dopants": {"B": {"effective_coordination_number": 2.72, "oxygen_bond_angstrom": 1.351, "share_of_its_oxygens_on_Si": 0.2, "share_of_its_oxygens_on_Hf": 0.87}, "P": {"effective_coordination_number": 3.9, "oxygen_bond_angstrom": 1.532, "share_of_its_oxygens_on_Si": 0.12, "share_of_its_oxygens_on_Hf": 0.75}}, "Si_O_Si_bridges": 43, "oxygens_on_one_Si": 10, "O_O_bonds": 0}, "structure_from_the_learned_potentials": {"cell_angstrom": [10.5, 10.5, 29.0], "elements": "O O O O Si Si O Si Si Si Si O O Si O O O O Si O O O Si O O O Si Si O Si Si Si Si O O O O Si O O O Si O Si O O O O Si O O O O O O Si Si O Si O O O O O Si O O O O Si O O Hf O O O O O O O O O O O O O O Hf O Hf O Hf O O Hf O O O O O Hf Hf O Hf O O O O O Hf O Hf Hf Hf O Hf O Hf O Hf O O O O O O Hf Hf Hf O Hf O O O Hf Hf Hf O O O O Hf Hf O O O B B O B P O O O O O O O O B B O O B O P", "tags": "1110011010111111010010010010010001010111011110111000001101001110101001011121111211222112221122121211212122222221122212121212111222121121211211121111111111111111111111", "positions_angstrom": [[1.399, 3.661, 10.601], [0.447, 8.293, 12.154], [0.467, 4.939, 13.403], [1.158, 9.436, 7.207], [10.282, 9.322, 8.013], [7.375, 7.322, 11.838], [3.313, 0.708, 14.052], [3.871, 9.848, 6.521], [0.014, 3.458, 13.781], [7.702, 5.45, 6.472], [3.499, 0.396, 9.297], [4.393, 7.274, 10.845], [0.874, 6.438, 10.405], [7.085, 6.289, 14.37], [3.577, 8.929, 12.706], [9.437, 2.898, 12.725], [6.388, 6.367, 6.273], [2.298, 1.645, 11.839], [8.786, 3.986, 8.865], [4.925, 8.612, 6.351], [10.203, 4.692, 8.965], [4.45, 1.598, 8.842], [5.206, 7.167, 7.034], [10.298, 1.57, 10.673], [5.641, 7.363, 8.599], [8.546, 9.056, 5.433], [3.698, 8.701, 11.11], [4.771, 2.083, 7.329], [7.656, 3.997, 5.738], [1.078, 4.978, 9.704], [1.164, 9.407, 5.595], [3.706, 4.853, 7.929], [9.131, 0.048, 5.836], [4.759, 5.044, 9.218], [3.899, 6.18, 6.994], [8.346, 3.284, 10.285], [9.299, 10.493, 7.466], [8.941, 2.176, 11.357], [7.884, 9.697, 13.974], [7.088, 4.756, 13.833], [9.624, 7.906, 7.552], [1.355, 2.027, 10.593], [2.277, 8.628, 10.371], [7.221, 10.206, 12.546], [4.242, 10.114, 10.513], [0.422, 7.996, 5.187], [2.03, 1.119, 9.426], [6.762, 6.341, 10.691], [5.378, 6.42, 9.864], [3.931, 3.467, 7.097], [6.352, 2.299, 7.197], [4.395, 0.877, 6.286], [0.125, 0.099, 5.129], [2.744, 9.601, 5.336], [8.845, 6.789, 12.174], [1.954, 1.176, 13.326], [9.46, 7.758, 5.917], [8.55, 6.677, 14.846], [7.792, 2.586, 6.543], [8.871, 6.288, 5.696], [6.457, 7.204, 13.202], [5.686, 0.026, 12.966], [7.32, 8.933, 11.521], [8.246, 1.367, 5.554], [4.338, 9.999, 13.678], [8.867, 2.793, 7.754], [1.238, 2.418, 14.066], [2.251, 5.004, 8.628], [7.91, 5.144, 8.078], [0.805, 8.057, 10.57], [3.472, 9.816, 8.109], [10.418, 9.023, 9.61], [1.708, 9.104, 18.494], [5.192, 3.83, 15.112], [1.457, 9.47, 23.868], [9.448, 2.831, 17.864], [3.827, 4.136, 17.832], [1.548, 2.803, 17.272], [3.816, 5.985, 20.027], [6.699, 5.971, 23.871], [4.204, 6.191, 16.938], [3.812, 8.489, 18.072], [1.771, 7.719, 22.051], [9.514, 9.474, 23.818], [9.511, 5.979, 23.825], [5.546, 9.657, 20.211], [2.702, 0.714, 18.07], [5.552, 0.722, 23.439], [4.302, 4.229, 21.858], [8.143, 5.975, 22.349], [6.389, 7.923, 18.143], [4.762, 7.974, 19.775], [4.301, 0.722, 21.853], [7.027, 4.224, 22.055], [8.307, 2.349, 16.171], [7.026, 0.723, 22.055], [9.905, 5.381, 18.539], [4.257, 5.982, 23.816], [1.944, 5.602, 17.41], [5.216, 0.283, 17.84], [5.555, 4.223, 23.442], [4.176, 0.58, 19.762], [7.025, 7.723, 22.057], [4.478, 4.113, 19.814], [1.774, 0.722, 22.051], [9.554, 0.723, 21.865], [9.513, 2.473, 23.82], [6.7, 9.473, 23.871], [1.772, 4.226, 22.045], [2.889, 9.471, 22.335], [4.258, 9.474, 23.808], [9.203, 0.696, 19.681], [0.143, 4.338, 17.052], [0.309, 0.721, 23.446], [9.553, 4.226, 21.866], [5.551, 7.722, 23.443], [0.289, 0.024, 18.785], [0.31, 4.222, 23.446], [9.815, 3.479, 15.297], [0.307, 7.72, 23.449], [7.797, 4.462, 16.948], [1.456, 5.968, 23.869], [8.556, 9.395, 20.238], [1.456, 2.475, 23.862], [7.203, 9.0, 16.223], [3.281, 2.459, 20.2], [5.076, 8.084, 16.525], [2.892, 5.973, 22.338], [8.142, 9.473, 22.347], [4.259, 2.474, 23.807], [8.268, 4.277, 19.087], [6.7, 2.473, 23.866], [0.404, 6.068, 15.829], [0.79, 7.738, 19.477], [8.144, 2.473, 22.345], [9.378, 7.53, 19.678], [2.891, 2.474, 22.333], [6.203, 4.618, 18.929], [8.398, 2.553, 20.214], [9.554, 7.72, 21.865], [8.161, 6.008, 20.237], [5.812, 4.661, 16.817], [10.132, 6.728, 13.716], [4.301, 7.722, 21.855], [6.353, 2.406, 17.067], [0.459, 8.447, 14.407], [2.094, 1.766, 17.698], [7.549, 8.382, 17.467], [7.166, 2.437, 14.517], [0.659, 9.132, 13.286], [6.154, 3.462, 13.917], [1.556, 7.972, 16.836], [7.656, 0.747, 18.307], [8.778, 8.136, 17.854], [5.717, 2.032, 19.446], [7.943, 0.967, 11.803], [2.968, 9.411, 20.185], [6.139, 6.436, 15.69], [0.907, 10.45, 13.177], [3.286, 5.339, 17.441], [1.291, 6.703, 16.626], [8.621, 0.425, 15.844], [4.602, 9.218, 15.061], [7.945, 9.888, 15.32], [5.516, 3.104, 12.66], [6.253, 1.33, 18.162]]}, "structure_after_r2SCAN": {"cell_angstrom": [10.5, 10.5, 29.0], "elements": "O O O O Si Si O Si Si Si Si O O Si O O O O Si O O O Si O O O Si Si O Si Si Si Si O O O O Si O O O Si O Si O O O O Si O O O O O O Si Si O Si O O O O O Si O O O O Si O O Hf O O O O O O O O O O O O O O Hf O Hf O Hf O O Hf O O O O O Hf Hf O Hf O O O O O Hf O Hf Hf Hf O Hf O Hf O Hf O O O O O O Hf Hf Hf O Hf O O O Hf Hf Hf O O O O Hf Hf O O O B B O B P O O O O O O O O B B O O B O P", "tags": "1110011010111111010010010010010001010111011110111000001101001110101001011121111211222112221122121211212122222221122212121212111222121121211211121111111111111111111111", "positions_angstrom": [[1.387, 3.674, 10.613], [0.389, 8.271, 12.171], [0.384, 4.935, 13.515], [1.158, 9.436, 7.207], [10.282, 9.322, 8.013], [7.307, 7.33, 11.919], [3.224, 0.682, 14.112], [3.871, 9.848, 6.521], [-0.079, 3.45, 13.872], [7.702, 5.45, 6.472], [3.494, 0.399, 9.301], [4.355, 7.29, 10.835], [0.861, 6.441, 10.405], [6.986, 6.321, 14.479], [3.57, 8.932, 12.733], [9.351, 2.928, 12.788], [6.388, 6.367, 6.273], [2.262, 1.682, 11.91], [8.786, 3.986, 8.865], [4.925, 8.612, 6.351], [10.205, 4.684, 8.96], [4.45, 1.598, 8.842], [5.206, 7.167, 7.034], [10.286, 1.587, 10.757], [5.641, 7.363, 8.599], [8.546, 9.056, 5.433], [3.672, 8.716, 11.132], [4.771, 2.083, 7.329], [7.656, 3.997, 5.738], [1.077, 4.983, 9.702], [1.164, 9.407, 5.595], [3.706, 4.853, 7.929], [9.131, 0.048, 5.836], [4.755, 5.054, 9.223], [3.899, 6.18, 6.994], [8.346, 3.282, 10.296], [9.299, 10.493, 7.466], [8.908, 2.189, 11.406], [7.8, 9.739, 14.097], [6.985, 4.766, 14.004], [9.624, 7.906, 7.552], [1.345, 2.042, 10.638], [2.237, 8.653, 10.428], [7.166, 10.237, 12.647], [4.225, 10.12, 10.527], [0.422, 7.996, 5.187], [2.028, 1.119, 9.484], [6.721, 6.376, 10.738], [5.357, 6.438, 9.872], [3.931, 3.467, 7.097], [6.352, 2.299, 7.197], [4.395, 0.877, 6.286], [0.125, 0.099, 5.129], [2.744, 9.601, 5.336], [8.772, 6.789, 12.267], [1.88, 1.17, 13.371], [9.46, 7.758, 5.917], [8.46, 6.725, 14.924], [7.792, 2.586, 6.543], [8.871, 6.288, 5.696], [6.37, 7.185, 13.267], [5.629, 0.063, 13.057], [7.267, 8.949, 11.641], [8.246, 1.367, 5.554], [4.28, 9.998, 13.743], [8.867, 2.793, 7.754], [1.126, 2.383, 14.131], [2.251, 5.004, 8.628], [7.91, 5.144, 8.078], [0.772, 8.058, 10.589], [3.472, 9.816, 8.109], [10.403, 9.028, 9.615], [1.626, 9.148, 18.628], [5.109, 3.854, 15.324], [1.406, 9.495, 24.041], [9.334, 2.883, 17.978], [3.741, 4.196, 18.0], [1.437, 2.858, 17.46], [3.715, 6.016, 20.209], [6.648, 5.997, 24.044], [4.12, 6.255, 17.113], [3.711, 8.56, 18.205], [1.72, 7.745, 22.224], [9.463, 9.5, 23.991], [9.46, 6.004, 23.998], [5.45, 9.673, 20.352], [2.594, 0.768, 18.255], [5.501, 0.748, 23.612], [4.25, 4.255, 22.031], [8.092, 6.001, 22.522], [6.277, 7.957, 18.258], [4.655, 8.006, 19.914], [4.25, 0.748, 22.026], [6.976, 4.25, 22.228], [8.232, 2.353, 16.295], [6.975, 0.749, 22.228], [9.834, 5.413, 18.685], [4.206, 6.007, 23.989], [1.851, 5.641, 17.517], [5.116, 0.394, 17.997], [5.504, 4.249, 23.616], [4.089, 0.617, 19.923], [6.974, 7.749, 22.23], [4.392, 4.152, 19.975], [1.724, 0.748, 22.224], [9.503, 0.749, 22.038], [9.462, 2.499, 23.993], [6.649, 9.499, 24.044], [1.721, 4.251, 22.218], [2.838, 9.497, 22.508], [4.207, 9.5, 23.981], [9.12, 0.716, 19.857], [0.028, 4.389, 17.172], [0.258, 0.747, 23.619], [9.502, 4.251, 22.039], [5.5, 7.748, 23.616], [0.194, 0.078, 18.932], [0.258, 4.248, 23.619], [9.729, 3.476, 15.395], [0.256, 7.746, 23.622], [7.731, 4.565, 17.09], [1.405, 5.994, 24.042], [8.487, 9.417, 20.416], [1.405, 2.501, 24.035], [7.113, 9.038, 16.352], [3.202, 2.493, 20.372], [4.967, 8.127, 16.645], [2.841, 5.999, 22.51], [8.091, 9.499, 22.52], [4.208, 2.5, 23.98], [8.192, 4.313, 19.24], [6.649, 2.499, 24.04], [0.31, 6.105, 15.935], [0.714, 7.8, 19.627], [8.093, 2.499, 22.518], [9.303, 7.568, 19.84], [2.84, 2.5, 22.506], [6.128, 4.674, 19.108], [8.345, 2.59, 20.373], [9.503, 7.746, 22.038], [8.103, 6.036, 20.404], [5.752, 4.736, 16.988], [10.055, 6.731, 13.807], [4.25, 7.747, 22.028], [6.337, 2.484, 17.29], [0.414, 8.453, 14.433], [1.969, 1.818, 17.901], [7.444, 8.418, 17.6], [7.048, 2.448, 14.685], [0.602, 9.118, 13.291], [6.036, 3.487, 14.103], [1.44, 8.013, 16.967], [7.562, 0.745, 18.501], [8.665, 8.172, 18.026], [5.656, 2.078, 19.649], [7.907, 0.982, 11.883], [2.881, 9.45, 20.341], [6.036, 6.49, 15.796], [0.848, 10.437, 13.165], [3.194, 5.391, 17.59], [1.19, 6.742, 16.744], [8.544, 0.437, 15.989], [4.524, 9.214, 15.132], [7.858, 9.911, 15.448], [5.365, 3.142, 12.86], [6.19, 1.391, 18.358]]}, "run_times": ["melt and quench of 2 cells with the learned potential PET-MAD, 64 runs (166 atoms): 1,981 to 5,864 s each on 4 vCPUs (AMD EPYC, Intel Xeon).", "r²SCAN relaxation, 127 runs (166 atoms): 99 to 917 s each on 16 vCPUs (AMD EPYC, Intel Xeon).", "HSE06 single point, 4 runs (166 atoms): 399 to 1,049 s each on 16 vCPUs (AMD EPYC, Intel Xeon)."]}